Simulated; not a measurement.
{"formula": "C12H16N6O2", "space_group": "C2/c", "property": "band gap", "method": {"name": "HSE06, without phonons or spin–orbit coupling, but for the values that name the coupling", "program": "dft", "known_error": ""}, "notes": ["HSE06's band edges were sought on its k-mesh, at points where the ground state's bands lie at or near their edges, and where its own levels pointed to a narrower gap. So a place that symmetry doesn't fix is usually taken from those bands, and is only rough.", "Coordinates of k are in the reciprocal axes of the conventional cell."], "structure": {"cell": {"a": 9.704, "b": 14.099, "c": 10.048, "beta": 109.36}, "sites": [["C", "8f", 0.0391, 0.1099, 0.0779], ["C", "8f", 0.0587, 0.0833, 0.2192], ["C", "8f", 0.1168, 0.1706, 0.6434], ["C", "8f", 0.2022, 0.0608, 0.2963], ["C", "8f", 0.2197, 0.4117, 0.89], ["C", "8f", 0.2224, 0.3085, 0.2926], ["H", "8f", 0.0052, 0.4258, 0.8784], ["H", "8f", 0.0495, 0.234, 0.6358], ["H", "8f", 0.0811, 0.1167, 0.7026], ["H", "8f", 0.13, 0.3907, 0.0436], ["H", "8f", 0.1584, 0.3737, 0.2808], ["H", "8f", 0.1864, 0.2588, 0.3576], ["H", "8f", 0.2016, 0.2759, 0.1892], ["H", "8f", 0.2299, 0.0402, 0.4057], ["O", "8f", 0.095, 0.1356, 0.5027], ["N", "8f", 0.1096, 0.4114, 0.9432], ["N", "8f", 0.146, 0.1123, 0.0237], ["N", "8f", 0.1868, 0.4372, 0.754]], "relaxed_in": "r²SCAN+rVV10", "starting_structure": "a measured one from the Crystallography Open Database"}, "values": {"band_gap_eV": 3.92, "gap_type": "indirect, but nearly direct", "valence_top_at": "near k = (0.28, 0, 0.14)", "conduction_bottom_at": "near k = (0.5, 0.02, −0.08)", "least_direct_gap_eV": 3.94, "least_direct_gap_at": "near k = (0.37, 0, 0)", "band_gap_with_spin_orbit_eV": 3.92}, "ground_state": {"method": "r²SCAN+rVV10", "program": "dft", "energy_above_hull_meV_per_atom": 168, "band_gap_eV": 3.12, "magnetic_order": "none"}, "notes_on_the_results": {"notes": ["At their nearest, the two edges' k-points lie 0.17 Å⁻¹ apart.", "Spin–orbit coupling doesn't change the gap in r²SCAN on this structure, and so is taken not to change HSE06's.", "The remaining notes are on the crystal's structure and ground state.", "Its volume ends 5% smaller than in the measured structure from which it began. The calculation leaves out thermal and zero-point expansion."]}, "run_times": {"this_property": ["HSE06 single point with band energies (72 atoms, 8 k-points, bands at 6 k-points): 38 s on 16 vCPUs (Intel Xeon).", "r²SCAN single point, 2 runs (72 atoms): 12 s (64 k-points) and 17 s (18 k-points) on 16 vCPUs (Intel Xeon).", "r²SCAN single point with band energies, 3 runs (72 atoms, 18 k-points): from 13 s (bands at 11 k-points) to 51 s (bands at 58 k-points) on 16 vCPUs (Intel Xeon), summing to 1.7 min.", "r²SCAN+SOC single point with band energies (72 atoms, 18 k-points, with a search for the band edges over many further k-points): 34 s on 16 vCPUs (Intel Xeon).", "Together these used 54 vCPU-minutes.", "Of these, the runs added for a study of the band edges with spin–orbit coupling (methods run: r²SCAN, r²SCAN+SOC) used 44 vCPU-minutes.", "A calculation may also rest on runs that weren't added for it."]}}